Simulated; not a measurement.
{"formula": "CaRh2PdC", "space_group": "P4/mmm", "property": "plasma frequency and Fermi velocity", "method": {"name": "r²SCAN", "program": "The DFT code and BoltzTraP2 26.3.1", "known_error": "In our tests on 28 metals, its plasma frequencies missed the measured ones by 13% in the median and were mostly too high, most of all in the magnets Fe and FeSn, at 1.7 and 2.6 times the measured."}, "notes": ["BoltzTraP2 interpolated the bands from 648 irreducible k-points. The sums over the Fermi surface are at 300 K, without spin–orbit coupling. The plasma frequency is Drude's, unscreened. All electrons are taken to have one mean free path λ, which isn't calculated. Correlations that make electrons heavier are left out."], "structure": {"cell": {"a": 4.09, "c": 4.325}, "sites": [["Ca", "1a", 0, 0, 0], ["Rh", "2e", 0, 0.5, 0.5], ["Pd", "1c", 0.5, 0.5, 0], ["C", "1d", 0.5, 0.5, 0.5]], "relaxed_in": "r²SCAN", "starting_structure": "a calculated one from the Alexandria database"}, "values": {"plasma_frequency_eV": 3.41, "rms_fermi_velocity_1e5_m_per_s": 6.11, "resistivity_times_mean_free_path_1e-16_ohm_m2": 27.6, "lowest_plasma_frequency_eV": 3.06, "highest_plasma_frequency_eV": 3.56, "resistivity_times_mean_free_path_along_best_axis_1e-16_ohm_m2": 23.7, "resistivity_times_mean_free_path_along_worst_axis_1e-16_ohm_m2": 40.8}, "ground_state": {"method": "r²SCAN", "program": "dft", "energy_above_hull_meV_per_atom": 50, "magnetic_order": "none"}, "notes_on_the_results": {"notes": ["The plasma frequency is 3.56 eV in the ab plane and 3.06 along c, with a root mean square of 3.41. On their own k-mesh, these sums have 0.17 states per eV and atom at the Fermi level.", "The resistivity times λ is 23.7 × 10⁻¹⁶ Ω m² in the ab plane and 40.8 along c, with a harmonic mean of 27.6."]}, "run_times": {"this_property": ["r²SCAN single point with band energies, 4 runs (5 atoms, 588 k-points): from 8 s (bands at 105 k-points) to 13 s (bands at 320 k-points) on 4 vCPUs (AMD EPYC), summing to 43 s.", "r²SCAN single point with band energies (5 atoms, 588 k-points, bands at 648 k-points): 7 s on 16 vCPUs (AMD EPYC).", "BoltzTraP2, band interpolation and Boltzmann transport, 3 runs (5 atoms, 5 bands): from 9 s (270 irreducible k-points) to 10 s (105 irreducible k-points) on 4 vCPUs (AMD EPYC), summing to 28 s.", "Together these used 6.6 vCPU-minutes."]}}